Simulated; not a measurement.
{"formula": "CuAu5Bi4", "space_group": "I4", "property": "Bader charges", "method": {"name": "r²SCAN, with Bader's analysis of the density", "program": "our DFT code", "known_error": "In our tests on over 100 crystals, our DFT code's and VASP's mean charges of an element differed by 0.01 e in the median, and by about 0.3 e at most, in perchlorates, where our DFT code's match a calculation with all the electrons."}, "notes": ["A Bader charge is not an oxidation state: in a salt it's usually smaller, and in an alloy it also counts how the atoms share the space.", "Our own script averages the atoms' charges, and gives any maximum of the density on a bond between two like atoms of a non-metal or metalloid to those atoms.", "Electrons between the atoms, as in an electride, count as an atom's unless the density has a maximum there.", "The values leave out spin–orbit coupling."], "values": {"mean_charges_e": {"Cu": 0.19, "Au": -0.48, "Bi": 0.55}, "mean_basin_volumes_Å3": {"Cu": 12.7, "Au": 22.7, "Bi": 25.1}}, "structure": {"cell": {"a": 8.662, "c": 6.038}, "sites": [["Cu", "2a", 0, 0, 0], ["Au", "2a", 0, 0, 0.4482], ["Au", "8c", 0.0704, 0.7602, 0.746], ["Bi", "8c", 0.0536, 0.7027, 0.2281]], "relaxed_in": "r²SCAN", "starting_structure": "a calculated one from the Alexandria database"}, "ground_state": {"method": "r²SCAN", "program": "our DFT code", "energy_above_hull_meV_per_atom": 54, "magnetic_order": "none"}, "run_times": {"this_property": ["Our DFT code, r²SCAN single point with Bader charges (10 atoms, 384 k-points): 50 s on 4 vCPUs (AMD EPYC)."]}}